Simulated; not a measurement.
{"formula": "Cu3Nb2O8", "space_group": "P-1", "property": "altermagnetism and spin splitting", "method": {"name": "r²SCAN+U (U = 3 eV on Cu)", "program": "dft", "known_error": "Its classing of a given order agreed with a second analysis for all 137 antiferromagnets in our tests, so it is as sure as the calculated order and structure."}, "notes": ["The remaining notes are on the crystal's structure and ground state.", "A crystal with this formula and space group has been made, but this one began from another, predicted structure, and needn't have the same arrangement of atoms.", "In our tests on ten oxides and oxychlorides of divalent Cu, the gap in r²SCAN with a U missed measured ones by 0.4 eV on average, and was from 1.0 too narrow to 0.4 too wide.", "r²SCAN+U can choose the wrong magnetic order, or give one to a crystal that really has none."], "caution": "The crystal's structure or ground state is in some doubt; see the notes after the results.", "values": {"is_altermagnet": false, "largest_spin_moment_within_a_sphere_μB": 0.72}, "measured": ["Measured: ordered moment 0.89 μB (triclinic, polar helicoidal magnetic phase, powder, for Cu, 1.6 K).", "Measured: ordered moment 0.69 μB (triclinic, polar helicoidal magnetic phase, powder, for Cu, 1.6 K)."], "structure": {"cell": {"a": 5.047, "b": 5.664, "c": 6.993, "alpha": 61.17, "beta": 83.27, "gamma": 68.1}, "sites": [["Cu", "1a", 0, 0, 0], ["Cu", "2i", 0.4929, -0.012, 0.2912], ["Nb", "2i", 0.2565, 0.5331, 0.8153], ["O", "2i", 0.3872, 0.7833, 0.5782], ["O", "2i", 0.1014, 0.2177, 0.1348], ["O", "2i", 0.3875, 0.7561, -0.0083], ["O", "2i", 0.1725, 0.3363, 0.7067]], "relaxed_in": "r²SCAN+U (U = 3 eV on Cu)", "starting_structure": "a calculated one from the Open Quantum Materials Database"}, "ground_state": {"method": "r²SCAN+U", "program": "dft", "energy_above_hull_meV_per_atom": 71, "magnetic_order": "antiferromagnetic"}, "notes_on_the_results": {"notes": ["In the calculated order, spins are parallel out to 3.08 Å, and opposed in all of the Cu1–Cu2 pairs at 3.36 Å and in all of the Cu2–Cu2 pairs at 4.00 Å. An element's sites are numbered as they come in the structure. The real crystal's pattern can be another.", "It isn't an altermagnet, since a translation takes one spin's atoms to the other's, which makes the two spins' bands the same at every k-point. None of the orders that were searched is one.", "The remaining notes are on the crystal's structure and ground state.", "The crystal's relaxation moved far from the starting structure.", "Another structure of this formula, one from the Materials Project in space group P-1 too but with its atoms arranged differently, lies 57 meV per atom below the crystal."]}}